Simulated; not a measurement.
{"formula": "MoSi2", "space_group": "I4/mmm", "property": "relaxed structure and ground state", "method": {"name": "r²SCANh", "program": "dft", "in_general": "The crystal is relaxed with density functional theory in a plane-wave PAW code, using r²SCANh, a hybrid of r²SCAN with a tenth of exact exchange, with spin. DFT starts from a learned potential's guess (PET-MAD or PET-OMat) where that lies near the starting structure, and from the starting structure too where the guess goes far. A few collinear magnetic orders are tried wherever a moment survives, and the relaxation keeps the starting symmetry unless such an order lowers it. All this is at 0 K, for perfectly ordered crystals, without zero-point energy, spin–orbit coupling, a Hubbard U or long-range dispersion forces. Here r²SCAN relaxes each crystal first and searches its magnetic orders. r²SCANh then relaxes it again on a coarser k-mesh, and its energy is corrected to the usual mesh by the change that r²SCAN shows between the two. That leaves an error of about 2 meV per atom in an insulator, and up to 20 in a metal. Where both functionals give a crystal no moments and a gap of over 0.15 eV, and r²SCAN shows that the coarser mesh displaces its structure, that is corrected in the same way."}, "notes": ["r²SCANh began from r²SCAN's result, and ran on a coarser k-mesh. Its energy is corrected to the usual mesh by the change that r²SCAN shows between the two, which in a metal leaves it uncertain by 5 to 20 meV per atom."], "values": {"volume_Å3_per_atom": 13.25, "density_g_per_cm3": 6.36, "formation_energy_eV_per_atom": -0.517, "band_gap_eV": 0.0, "magnetic_order": "none"}, "structure": {"cell": {"a": 3.193, "c": 7.796}, "sites": [["Mo", "2a", 0, 0, 0], ["Si", "4e", 0, 0, 0.3358]], "relaxed_in": "r²SCANh", "starting_structure": "a measured one from the Crystallography Open Database", "before_relaxation": {"space_group": "I4/mmm", "cell": {"a": 3.2, "c": 7.861}, "sites": [["Mo", "2a", 0, 0, 0], ["Si", "4e", 0, 0, 0.333]]}}, "measured": ["Measured at an unlisted temperature: a = 3.200 Å and c = 7.861 Å (Zeitschrift für Physikalische Chemie (Leipzig) 128, 39, 1927; COD 1010282). Cells that old were often given in kX units, and so may be 0.2% too short. The relaxed volume is 1.3% smaller. In the measured cell, the relaxed fractional coordinates put every atom within 0.03 Å of its measured place."], "notes_on_the_results": {"notes": ["Relaxed MoSi₂: space group I4/mmm, 3 atoms in the primitive cell, 13.25 Å³ per atom, 6.36 g/cm³", "Neighbours: Mo has 10 Si (8 at 2.60 and 2 at 2.62 Å) and 4 Mo at 3.19 Å. Si has 5 Si (1 at 2.56 and 4 at 2.62 Å) and 5 Mo (4 at 2.60 and 1 at 2.62 Å).", "Formation energy: −0.517 eV per atom, from bcc Mo (space group Im-3m) and Si (space group Fd-3m).", "Magnetism: no moments. No lower state with moments came from a search in r²SCAN, or from a start with high spins in r²SCANh.", "r²SCAN had relaxed the crystal to 13.36 Å³ per atom.", "Band gap (r²SCANh): none, so it is a metal."]}, "run_times": {"this_calculation": ["r²SCAN single point, 6 runs (3 atoms): from 3 s (864 k-points, spin-polarised, light settings) to 15 s (5,400 k-points) on 4 vCPUs, summing to 38 s.", "r²SCAN relaxation (3 atoms, 972 k-points, 6 steps): 5 s on 4 vCPUs (AMD EPYC 9R45).", "r²SCAN relaxation (3 atoms, 5,400 k-points, 6 steps): 6 s on 16 vCPUs (Intel Xeon).", "r²SCANh single point, 3 runs (3 atoms, 512 k-points): from 6.2 min to 16 min (spin-polarised) on 16 vCPUs (Intel Xeon), summing to 38 min.", "r²SCANh relaxation (3 atoms, 512 k-points, 4 steps): 6.9 min on 16 vCPUs (AMD EPYC).", "Together these used 12 vCPU-hours."]}}